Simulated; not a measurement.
{"formula": "CaB4O7", "space_group": "Pmn2_1", "property": "point defect", "of": {"defect": "interstitial H"}, "method": {"name": "r²SCAN supercell at one k-point, searched from several starting structures in PBEsol, corrected for its size, and set against HSE06's band edges", "program": "VASP 6.6.1, with our DFT code for the band edges and the permittivity, and pydefect 0.10.1 for the correction", "known_error": "Hydrogen's levels were 0.07 eV from measured ones on average in eight semiconductors, though in wide gaps it came out deep where a shallow state is also seen; formation energies were 0.5 eV off for Schottky and Frenkel pairs, nearly all in halides, and a like calculation of neutral oxygen vacancies was 0.8 eV off."}, "notes": ["Charges from +1 to −1 were calculated, in a supercell of 120 atoms whose images lie 9.5 Å apart. There, at one mean-value k-point, away from Γ, VASP relaxed eleven defect structures with PBEsol, and then, with r²SCAN, the best at each charge that the defect held. A relaxation stops, often at its first step in the second functional, once it is predicted to gain under 4 meV more in the first or 8 meV in the second, and that gain is counted. One that runs out of steps may have up to 50 meV left. The size correction (after Kumagai and Oba) uses a static permittivity of 9.9 to 13.5 by axis.", "Only its likeliest places were calculated, so a lower one may have been missed. Only the nearest neighbours are listed, so longer bonds may be left out. HSE06 often makes so wide a gap too narrow, by a few tenths of an eV or, in the widest, by over 2 eV, so levels may lie further from one edge or both than is given, and one just inside the true gap may be missed. The edges' error also passes into the formation energies of charged states, and of those with a shallow or localised carrier.", "The remaining notes are on the crystal's structure and ground state.", "A real form can lie above another if it is made at high pressure or temperature. DFT can also misrank two forms, as r²SCAN puts rutile above anatase, and hcp Co above bcc.", "The gap in r²SCAN is typically 20 to 30% too narrow, by our tests."], "caution": "The crystal's structure or ground state is in some doubt; see the notes after the results.", "structure": {"cell": {"a": 10.583, "b": 4.367, "c": 4.192}, "sites": [["Ca", "2a", 0, 0.1955, 0], ["B", "4b", 0.1206, 0.6731, 0.4933], ["B", "4b", 0.2493, 0.8218, 0.0164], ["O", "2a", 0, 0.7831, 0.6033], ["O", "4b", 0.1336, 0.7229, 0.1529], ["O", "4b", 0.1378, 0.3522, 0.5704], ["O", "4b", 0.2251, 0.8629, 0.6571]], "relaxed_in": "r²SCAN", "starting_structure": "a calculated one from the Materials Project"}, "values": {"host_band_gap_eV": 8.59, "stable_charges": [1, -1], "transition_levels": [{"charges": "+1/-1", "above_valence_band_eV": 4.87, "below_conduction_band_eV": 3.72}], "formation_energy_with_fermi_level_at_valence_band_top_eV": {"+1": -2.21, "-1": 7.53}, "formation_energy_with_fermi_level_in_mid_gap_eV": 2.09, "growth_for_these_energies": {"favours_the_defect": "most", "chemical_potentials_from_elements_at_0_K_eV": {"H": -0.71}, "in_equilibrium_with": ["H₂ gas at 1000 K and 1 bar"]}}, "ground_state": {"method": "r²SCAN", "program": "our DFT code", "energy_above_hull_meV_per_atom": 6, "magnetic_order": "none"}, "notes_on_the_results": {"notes": ["Aligned by the mean electrostatic potential, HSE06's valence-band top lies 0.89 eV below r²SCAN's, and its conduction-band bottom 0.56 eV above r²SCAN's, whose gap is 7.13 eV with the supercell's settings. Unless it is said below, a deep level stays put while those edges move, so its depth changes by that edge's shift.", "The level (+1/−1) takes more than one electron at once (negative U), and there the charge 0 lies 1.38 eV higher.", "At a charge of +1, it has 1 O at 0.99 Å. At a charge of −1, it has 1 B at 1.19 Å and 1 Ca at 1.89 Å, and one B atom has moved 0.7 Å towards it.", "With the Fermi level at the valence-band top, the formation energy is 4.04 eV at a charge of 0. By these runs that charge is never stable.", "H₂ is taken as no richer than at 1000 K and 1 bar, and all else is at 0 K. Steam and hydrogen's other gaseous compounds are counted only as solids at 0 K, so in a crystal that hydrogen reduces easily the true formation energy is higher. With the Fermi level less than 2.21 eV above the valence-band top, or less than 1.06 eV below the conduction-band bottom, its energy is below zero, so it would form until it had pushed the Fermi level back.", "The remaining notes are on the crystal's structure and ground state.", "The crystal lies 6 meV per atom above another structure of this formula, one from the Materials Project in space group P2_1/c."]}, "run_times": {"this_property": ["Our DFT code, r²SCAN single point (24 atoms, 60 k-points): 12 s on 4 vCPUs (AMD EPYC).", "Our DFT code, HSE06 single point with band energies (24 atoms, 36 k-points, bands at 2 k-points): 41 s on 16 vCPUs (AMD EPYC).", "Our DFT code, r²SCAN single point with band energies (24 atoms, 147 k-points, bands at 4 k-points): 20 s on 4 vCPUs (AMD EPYC).", "Our DFT code, r²SCAN DFPT Γ-point phonons, permittivity and Born charges with their ground state (24 atoms, 60 k-points, further k-points of its own for the field's response): 46 s on 16 vCPUs (AMD EPYC).", "pydefect, finite-size charge corrections, 11 runs: 2 to 3 s each on 4 vCPUs (AMD EPYC), summing to 27 s.", "Its runs, timed or not, include those on the perfect crystal, and any on an element, but not those behind its hull of competing phases."]}}